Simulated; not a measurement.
{"formula": "Ni2FeSe6", "space_group": "C2/m", "property": "band gap", "method": {"name": "HSE06, without phonons or spin–orbit coupling", "program": "dft", "known_error": "In our tests HSE06 left no gap in two magnets that are measured to have one of about 1 eV or more."}, "notes": ["The calculation keeps the crystal's symmetry, so it could miss a gap that needs orbitals or charges to order, or atoms to pair.", "The remaining notes are on the crystal's structure and ground state.", "Without a U, r²SCAN+rVV10 can turn an insulating sulfide or selenide with moments into a metal, as r²SCAN did GaV₄S₈ in our tests, though most such metals had no gap in HSE06 either.", "r²SCAN+rVV10 can give a metal moments that are too large, or that the real one lacks, and can choose the wrong order."], "caution": "Some of these results are doubtful; see the notes after them.", "structure": {"cell": {"a": 18.407, "b": 3.534, "c": 5.128, "beta": 90.29}, "sites": [["Ni", "4i", 0.3326, -0.5, 1.0039], ["Fe", "2b", 0, 0.5, 0], ["Se", "4i", -0.056, 0, 0.2529], ["Se", "4i", 0.2775, 0, 0.2398], ["Se", "4i", 0.3868, 0, 0.759]], "relaxed_in": "r²SCAN+rVV10", "starting_structure": "a calculated one from the Alexandria database"}, "values": {"band_gap_eV": 0.0}, "ground_state": {"method": "r²SCAN+rVV10", "program": "dft", "energy_above_hull_meV_per_atom": 42, "band_gap_eV": 0.0, "magnetic_order": "antiferromagnetic"}, "notes_on_the_results": {"notes": ["HSE06's state is the lower of two that were found with the d or f orbitals filled differently, by 2 meV per atom.", "The remaining notes are on the crystal's structure and ground state.", "Against the structure on which the magnetic orders were first compared, the lowest one's relaxation strains the crystal by up to 19.9% and shifts atoms by up to 0.45 Å."]}, "run_times": {"this_property": ["HSE06 single point with band energies, 2 runs (18 atoms, 60 k-points, bands at 15 k-points, spin-polarised): 2.5 to 3.5 min each on 32 vCPUs (AMD EPYC).", "PBEsol+U single point, 6 runs (18 atoms, 8 k-points, spin-polarised): 16 to 22 s each on 4 vCPUs (AMD EPYC), summing to 1.9 min.", "PBEsol+U search for the lowest filling of the orbitals (18 atoms, 8 k-points, spin-polarised, light settings): 8.4 min on 4 vCPUs (AMD EPYC).", "Together these used 3.9 vCPU-hours."]}}